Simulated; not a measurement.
{"formula": "C6H16Br4Cu2N2", "space_group": "P2_1/c", "property": "spin–orbit splittings at the band edges", "method": {"name": "r²SCAN with spin–orbit coupling", "program": "dft", "known_error": "In our tests on 11 semiconductors with no atom heavier than tellurium, r²SCAN's split-off energies were typically 5% under the measured ones (in Carrier and Wei, arXiv:cond-mat/0403409), while its gaps are usually too narrow, and its spin splittings have had only one test against measurement (Sakano et al., arXiv:1205.3005)."}, "notes": ["The bands, and so the gap, were made self-consistent with spin–orbit coupling, with no atom moved.", "The crystal has an inversion, which with time reversal keeps every level twofold, so no band's spins are split.", "The remaining notes are on the crystal's structure and ground state.", "r²SCAN binds monovalent Cu in halides too weakly against divalent Cu and the metal, by 0.3 to 0.5 eV for each Cu atom in our tests against measurement. So it makes the real CuCl, CuBr and CuI unstable, and halides with less Cu too stable.", "r²SCAN+rVV10 puts Cu's and Ag's filled d levels too high, so such a compound's gap is typically 0.6 to 1.1 eV too narrow, and can close."], "structure": {"cell": {"a": 8, "b": 7.673, "c": 11.877, "beta": 117.08}, "sites": [["N", "4e", 0.1717, 0.0918, 0.0377], ["H", "4e", 0.0127, 0.5996, 0.6546], ["H", "4e", 0.0571, 0.7481, 0.4871], ["H", "4e", 0.1089, 0.2109, 0.173], ["H", "4e", 0.1666, 0.6109, 0.2813], ["H", "4e", 0.2422, 0.2003, 0.0295], ["H", "4e", 0.2706, 0.0091, 0.1041], ["H", "4e", 0.3124, 0.0601, 0.8716], ["H", "4e", 0.3254, 0.6484, 0.4413], ["Cu", "4e", 0.4986, 0.5164, 0.1148], ["C", "4e", 0.0324, 0.1505, 0.0803], ["C", "4e", 0.0812, 0.0025, 0.9116], ["C", "4e", 0.231, 0.5523, 0.375], ["Br", "4e", 0.2198, 0.0418, 0.4166], ["Br", "4e", 0.4543, 0.7186, 0.7242]], "relaxed_in": "r²SCAN+rVV10", "starting_structure": "a measured one from the Crystallography Open Database"}, "values": {"r²SCAN_gap_without_the_coupling_eV": 2.64, "r²SCAN_gap_with_the_coupling_eV": 2.62, "valence_top_at": "Γ", "conduction_bottom_at": "Γ", "valence_spin_splitting_meV": 0, "valence_spin_splitting_coefficient_α_eV_Å": 0, "conduction_spin_splitting_meV": 0, "conduction_spin_splitting_coefficient_α_eV_Å": 0}, "ground_state": {"method": "r²SCAN+rVV10", "program": "dft", "energy_above_hull_meV_per_atom": 77, "magnetic_order": "none"}, "notes_on_the_results": {"notes": ["Without the coupling, neither edge is a threefold level that lies clear of the other bands, so no split-off energy is given."]}, "run_times": {"this_property": ["r²SCAN single point, 2 runs (60 atoms): 8 s (18 k-points) and 16 s (60 k-points) on 16 vCPUs (AMD EPYC).", "r²SCAN single point with band energies, 2 runs (60 atoms, 18 k-points): 20 s (bands at 44 k-points) and 21 s (bands at 20 k-points) on 16 vCPUs (AMD EPYC).", "r²SCAN+SOC single point with band energies (60 atoms, 18 k-points, with a search for the band edges over many further k-points): 32 s on 16 vCPUs (AMD EPYC).", "Together these used 26 vCPU-minutes."]}}